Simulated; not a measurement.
{"formula": "TiMoSi", "space_group": "Pnma", "property": "relaxed structure and formation energy", "method": {"name": "r²SCAN", "program": "dft", "known_error": "On alloys and other crystals with few anions or none in our tests, it missed measured formation enthalpies by 0.05 eV per atom and volumes by 1.5% on average. Its competing phases and elements may have used any of our builds. Put on one zero, their energies agreed within 0.13 meV per atom in nine of ten, but about one magnetic run in fifty ended in another state."}, "notes": ["A learned potential took the relaxation's first steps, and DFT finished it. No distortion of lower symmetry was looked for, except any that an order of spins or orbitals brings, so the crystal may be unstable against one.", "The hull is built from a list of measured and predicted phases of these elements, in the same method. Most of those were relaxed by a learned potential and then loosely by DFT, which in a few left the potential's cell as it was.", "In our tests the cohesive energies of 22 transition metals missed by 0.4 eV per atom on average, and a compound carries its elements' errors in proportion.", "The states at the Fermi level are averaged over about 0.1 eV.", "The formation energy is relative to ω-Ti (lower in r²SCAN than its usual form), bcc Mo and diamond Si.", "Our list of phases has no other structure of this formula, so none was compared."], "values": {"formation_energy_eV_per_atom": -0.655, "energy_above_hull_meV_per_atom": 0, "cohesive_energy_eV_per_atom": 5.65, "band_gap_eV": 0.0, "states_at_fermi_level_per_eV_per_atom": 0.46, "unenhanced_sommerfeld_coefficient_mJ_per_K2_per_mol_of_atoms": 1.09, "density_g_per_cm3": 6.29, "volume_Å3_per_atom": 15.13, "magnetic_order": "none", "dimensions_of_bonding": 3, "is_polar": false, "nearest_neighbours_Å": {"Mo–Si": 2.47, "Ti–Si": 2.61}, "neighbours": {"Ti": "5 Si (2 at 2.61, 2 at 2.67 and 1 at 2.81 Å), 6 Mo at 2.84 to 3.34 Å and 4 Ti (2 at 3.24 and 2 at 3.35 Å)", "Mo": "4 Si (2 at 2.47, 1 at 2.51 and 1 at 2.67 Å), 4 Mo (2 at 2.69 and 2 at 3.35 Å) and 6 Ti at 2.84 to 3.34 Å", "Si": "4 Mo (2 at 2.47, 1 at 2.51 and 1 at 2.67 Å) and 5 Ti (2 at 2.61, 2 at 2.67 and 1 at 2.81 Å)"}, "shortest_distances_of_other_pairs_Å": {"Si–Si": 3.35}, "lowest_mixture_of_other_formulas": [{"formula": "TiMo5Si2", "space_group": "P-4m2", "share_of_atoms": 0.381, "formation_energy_eV_per_atom": -0.439, "structure_is_by_analogy": true}, {"formula": "Ti4MoSi3", "space_group": "P-31m", "share_of_atoms": 0.381, "formation_energy_eV_per_atom": -0.789, "structure_is_from": "our own calculations"}, {"formula": "Ti2MoSi2", "space_group": "P4/mbm", "share_of_atoms": 0.238, "formation_energy_eV_per_atom": -0.751, "structure_is_from": "Alexandria"}], "energy_above_that_mixture_meV_per_atom": -8}, "structure": {"cell": {"a": 6.724, "b": 3.352, "c": 8.053}, "sites": [["Ti", "4c", 0.0476, 0.25, 0.1678], ["Mo", "4c", 0.1354, 0.25, 0.5647], ["Si", "4c", 0.2487, 0.25, 0.8617]], "relaxed_in": "r²SCAN", "before_relaxation": {"source": "a calculated one from the Alexandria database", "space_group": "Pnma", "cell": {"a": 6.765, "b": 3.351, "c": 8.086}, "sites": [["Ti", "4c", 0.0473, 0.25, 0.1666], ["Mo", "4c", 0.1352, 0.25, 0.5651], ["Si", "4c", 0.2488, 0.25, 0.8611]]}}, "notes_on_the_results": {"notes": ["The relaxed crystal is itself among the listed phases, one built by analogy with a form of HfMoSi.", "No lower state came from starting with parallel or opposed spins."]}, "run_times": {"relaxation_and_ground_state": ["The learned potential PET-MAD, first guess at the structure, which DFT may not use (12 atoms): 13 s on 4 vCPUs (AMD EPYC).", "r²SCAN single point, 8 runs (12 atoms): from 12 s (60 k-points, spin-polarised) to 28 s (192 k-points, spin-polarised, light settings) on 4 vCPUs (AMD EPYC), summing to 2.8 min.", "r²SCAN single point, 3 runs (spin-polarised, light settings): from 8 s (12 atoms, 192 k-points) to 19 s (24 atoms, 96 k-points) on 16 vCPUs (AMD EPYC), summing to 41 s.", "r²SCAN relaxation (12 atoms, 192 k-points, 6 steps): 9 s on 16 vCPUs (AMD EPYC).", "r²SCAN single point with band energies (12 atoms, 240 k-points, bands at 226 k-points): 9 s on 16 vCPUs (AMD EPYC).", "Together these used 28 vCPU-minutes."]}}